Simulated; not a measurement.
{"formula": "SrRhC2", "space_group": "P4_1", "property": "relaxed structure and formation energy", "method": {"name": "r²SCAN", "program": "dft", "known_error": "On alloys and other crystals with few anions or none in our tests, it missed measured formation enthalpies by 0.05 eV per atom and volumes by 1.5% on average. Its competing phases and elements may have used any of our builds. Put on one zero, their energies agreed within 0.13 meV per atom in nine of ten, but about one magnetic run in fifty ended in another state."}, "notes": ["A learned potential took the relaxation's first steps, and DFT finished it. No distortion of lower symmetry was looked for, except any that an order of spins or orbitals brings, so the crystal may be unstable against one.", "The hull is built from a list of measured and predicted phases of these elements, in the same method. Most of those were relaxed by a learned potential and then loosely by DFT, which in a few left the potential's cell as it was.", "In our tests the cohesive energies of 22 transition metals missed by 0.4 eV per atom on average, and a compound carries its elements' errors in proportion.", "The states at the Fermi level are averaged over about 0.1 eV.", "A label such as C1 counts that element's sites, in the structure's order.", "Our list of phases has no other structure of this formula, so none was compared."], "values": {"formation_energy_eV_per_atom": -0.14, "energy_above_hull_meV_per_atom": 53, "cohesive_energy_eV_per_atom": 5.76, "band_gap_eV": 0.0, "states_at_fermi_level_per_eV_per_atom": 0.32, "unenhanced_sommerfeld_coefficient_mJ_per_K2_per_mol_of_atoms": 0.75, "density_g_per_cm3": 5.79, "volume_Å3_per_atom": 15.39, "magnetic_order": "none", "dimensions_of_bonding": 3, "is_polar": true, "nearest_neighbours_Å": {"C–C": 1.34, "Rh–C": 2.01, "Sr–C": 2.83}, "neighbours": {"Sr": "8 C at 2.83 to 3.07 Å", "Rh": "4 C at 2.01 to 2.19 Å [RhC₄, flat, with angles of 36 to 147°]", "C1": "1 C at 1.34 Å, 2 Rh at 2.07 and 2.19 Å and 4 Sr (1 at 2.87 and 3 at 2.88 Å)", "C2": "1 C at 1.34 Å, 2 Rh at 2.01 and 2.15 Å and 4 Sr at 2.83 to 3.07 Å"}, "shortest_distances_of_other_pairs_Å": {"Sr–Rh": 3.16, "Rh–Rh": 3.88, "Sr–Sr": 3.89}, "lowest_mixture_of_other_formulas": [{"formula": "Sr4Rh3C5", "space_group": "C2/m", "share_of_atoms": 0.6, "formation_energy_eV_per_atom": -0.253, "structure_is_from": "OQMD"}, {"formula": "C", "share_of_atoms": 0.25}, {"formula": "SrRh2", "space_group": "Fd-3m", "share_of_atoms": 0.15, "formation_energy_eV_per_atom": -0.278, "structure_is_from": "the Materials Project"}], "energy_above_that_mixture_meV_per_atom": 53}, "structure": {"cell": {"a": 4.081, "c": 14.785}, "sites": [["Sr", "4a", 0.1463, 0.1494, 0], ["Rh", "4a", 0.3506, 0.3579, 0.5955], ["C", "4a", 0.133, 0.647, 0.1368], ["C", "4a", 0.325, 0.6628, 0.2098]], "relaxed_in": "r²SCAN", "before_relaxation": {"source": "a calculated one from the Alexandria database", "space_group": "P4_1", "cell": {"a": 4.13, "c": 14.783}, "sites": [["Sr", "4a", 0.1432, 0.1446, 0], ["Rh", "4a", 0.3506, 0.3615, 0.5954], ["C", "4a", 0.1294, 0.643, 0.1359], ["C", "4a", 0.3245, 0.6582, 0.2085]]}}, "notes_on_the_results": {"notes": ["Through its 8 C, Sr shares faces with 4 Sr, edges with 2 Sr and 8 Rh, and corners with 8 Sr. Through its 4 C, Rh shares edges with 8 Sr, and corners with 4 Rh (Rh–C–Rh 138 to 147°).", "The formation energy is relative to fcc Sr (ferromagnetic in r²SCAN, unlike the real metal; the moments lower that metal by about 8 meV per Sr atom), fcc Rh and graphite.", "No lower state came from starting with parallel or opposed spins."]}, "run_times": {"relaxation_and_ground_state": ["The learned potential PET-MAD, first guess at the structure, which DFT may not use (16 atoms): 13 s on 4 vCPUs (AMD EPYC).", "r²SCAN single point, 2 runs (16 atoms): 19 s (144 k-points, light settings) and 28 s (32 k-points, spin-polarised) on 4 vCPUs (Intel Xeon).", "r²SCAN single point, 8 runs: from 17 s to 50 s (both of those: 16 atoms, 144 k-points, spin-polarised, light settings) on 16 vCPUs (Intel Xeon), summing to 4.0 min.", "r²SCAN relaxation (16 atoms, 196 k-points, 6 steps): 28 s on 16 vCPUs (Intel Xeon).", "r²SCAN single point with band energies (16 atoms, 196 k-points, bands at 146 k-points): 28 s on 16 vCPUs (Intel Xeon).", "Together these used 83 vCPU-minutes."]}}